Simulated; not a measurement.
{"title": "The resistivity that dilute F adds to Al3Sc", "method": "Plane-wave PAW DFT in our DFT code, at 570 eV with a Fermi–Dirac smearing of 0.1 eV. In a small cell of 64 sites, r²SCAN relaxed each defect from one or more shaken starts with no symmetry, and the lowest end was searched for lower electronic and magnetic states in each functional but LAK, which is run without spin, and only where r²SCAN finds no moment. A moment that gains under 0.01 eV is dropped. That form, and up to two within 0.2 eV of it, were then relaxed with their symmetry held in a large cell of 216 sites at the crystal's own lattice, which chose between them. The resistivity is that of a lone defect in the infinite metal, to all orders in the large cell's self-consistent potential (on 3×3×3 k-points), and is averaged over its equivalent sites and orientations. One at.% is one defect for each 100 of the crystal's atoms. PBEsol, RPBE and LAK take the same structure, scaled to their own volume of the crystal. It's the cold, dilute limit, with no phonons, clusters or Kondo effect, and with no spin–orbit coupling unless that is named.", "our tests": "In our r²SCAN tests on about ten symmetric defects in six good metals, a denser mesh or a smearing of 0.04 eV changed the resistivity by at most 2%, and a cell of half the size by at most 4% (or 5% for one very weak scatterer). On 28 impurities' places, about twice as many fresh starts of the same kinds found nothing lower by more than about 0.01 eV, but other kinds of start often did. The functionals' spread is no bound on the error. Every guest between the sites also had a separate search, which began with it in a host atom's place. That found a lower form for about one in twelve, all in compounds, and their records give that form or tell of it. About half of all the guests between the sites also had a wider search in VASP, which led to a form lower than ours for about 4% of them, so some of the rest probably have one too. Where H, B, C, N, O, F, P, S, Cl or Ar stands for a host atom, it was also searched from farther off that site. That found a lower form or pair at about one site in five, as their records say. Other guests had that search only in a few roomy hosts. About 600 of the searched sites also had a wider search in VASP, which led to a still lower form or pair at about 4% of them, so some of the rest probably have one too.", "lab check": "This method passed its lab check on elemental metals. The main method differed from the measured residual resistivities of 67 solutes and vacancies, in 12 elemental metals, by 30% on average, where our limit for passing is 35%. The 6 vacancies were off by a factor of 1.6 on average (5 too high), and the 12 solutes in cobalt by a factor of 1.6 on average (11 too low). The worst was a magnetic solute, too low by a factor of 4.9 in r²SCAN, but within a quarter in three other functionals. The main method differed from 6 less certain values, among them Ru's only two, by a factor of 2.3 on average. We found no measurement for Rh, Ir or a compound.", "host": {"formula": "Al3Sc", "structure": "L12", "space group": "Pm-3m (221)", "a, b and c in r²SCAN, Å": [4.087, 4.087, 4.087]}, "defects": [{"defect": "F between the sites", "the added resistivity in the dilute limit, in µΩ·cm per at.%, as a mean over directions": {"r²SCAN": 12.9, "PBEsol": 12.6, "RPBE": 12.2, "LAK": 13.1}, "the methods' range, as % of their mean": 7, "that resistivity from the small cell, in r²SCAN": {"relaxed": 12.8}, "the relaxed defect, in r²SCAN": {"nearest atoms' distances from it, Å (and those of their sites in the perfect crystal)": ["3 Al at 1.94 (1.70)", "1 Sc at 2.19 (2.05)"], "largest move of a host atom, Å": 0.25, "swelling of the crystal at a fixed number of sites, Å³, from the stress": 13.7, "Bader charge, e": -1.12, "host atoms' median Bader charges, e": {"Sc": 1.26, "Al": -0.42}}, "search": {"starts": 7, "of which ended in this form": 5, "next lowest ends, in r²SCAN": [{"eV higher, in the large cell": 0.09, "nearest atoms": {"Al": 2}, "shortest distance, Å": 1.83}]}}, {"defect": "F bound to a vacancy on the Sc site", "the added resistivity in the dilute limit, in µΩ·cm per at.%, as a mean over directions": {"r²SCAN": 22.2, "PBEsol": 22.3, "RPBE": 21.6, "LAK": 22.1}, "the methods' range, as % of their mean": 3, "that resistivity from the small cell, in r²SCAN": {"relaxed": 22.2, "with the host's atoms left on their sites": 21.1}, "the relaxed defect, in r²SCAN": {"nearest atoms' distances from it, Å (and those of their sites in the perfect crystal)": ["3 Al at 1.92 (1.83)"], "largest move of a host atom, Å": 0.15, "distance from the site's middle, Å": 1.61, "swelling of the crystal at a fixed number of sites, Å³, from the stress": 2.4, "Bader charge, e": -1.1, "host atoms' median Bader charges, e": {"Sc": 1.26, "Al": -0.42}}, "search": {"starts": 6, "of which ended in this form": 6}}, {"defect": "F bound to a vacancy on the Al site", "the added resistivity in the dilute limit, in µΩ·cm per at.%, as a mean over directions": {"r²SCAN": 19.8, "PBEsol": 19.7, "RPBE": 19.6, "LAK": 20.0}, "the methods' range, as % of their mean": 2, "that resistivity from the small cell, in r²SCAN": {"relaxed": 19.9, "with the host's atoms left on their sites": 19.2}, "the relaxed defect, in r²SCAN": {"nearest atoms' distances from it, Å (and those of their sites in the perfect crystal)": ["1 Al at 1.82 (1.66)"], "largest move of a host atom, Å": 0.15, "distance from the site's middle, Å": 1.29, "swelling of the crystal at a fixed number of sites, Å³, from the stress": 5.5, "Bader charge, e": -0.99, "host atoms' median Bader charges, e": {"Sc": 1.26, "Al": -0.42}}, "search": {"starts": 6, "of which ended in this form": 4, "next lowest ends, in r²SCAN": [{"eV higher, in the large cell": 0.04, "nearest atoms": {"Al": 2, "Sc": 1}, "shortest distance, Å": 1.92}]}}], "where it sits": {"about": "Each place's energy over the lowest one's, in eV, with any host atom that it replaces returned to the crystal. Vibrations are left out, and this doesn't say how much dissolves. The energies depend on the host's chemical potentials, and are given at the two outer bounds, where one of its own point defects costs nothing. A compound that forms a second phase first can stop an eV or more short of either. A functional is left out if those defects lack it, or if in it they would form by themselves. A place that is lowest at both bounds is lowest at any composition, and otherwise these don't settle it.", "at the bound that is rich in Al": {"between the sites": {"r²SCAN": 0.91, "PBEsol": 0.9, "RPBE": 0.87}, "bound to a vacancy on the Sc site": {"r²SCAN": 0.0, "PBEsol": 0.0, "RPBE": 0.0}, "bound to a vacancy on the Al site": {"r²SCAN": 1.35, "PBEsol": 1.42, "RPBE": 1.15}}, "at the bound that is rich in Sc": {"between the sites": {"r²SCAN": 0.42, "PBEsol": 0.32, "RPBE": 0.46}, "bound to a vacancy on the Sc site": {"r²SCAN": 2.11, "PBEsol": 1.96, "RPBE": 1.82}, "bound to a vacancy on the Al site": {"r²SCAN": 0.0, "PBEsol": 0.0, "RPBE": 0.0}}, "halfway between those": {"between the sites": {"r²SCAN": 0.0, "PBEsol": 0.0, "RPBE": 0.09}, "bound to a vacancy on the Sc site": {"r²SCAN": 0.39, "PBEsol": 0.37, "RPBE": 0.33}, "bound to a vacancy on the Al site": {"r²SCAN": 0.01, "PBEsol": 0.1, "RPBE": 0.0}}}, "series": ["The resistivity of F between the sites in conductors for wiring", "The resistivity of foreign atoms between the sites of Al3Sc", "The resistivity of F in place of an atom in conductors for wiring", "The resistivity of foreign atoms on the Sc site of Al3Sc", "The resistivity of foreign atoms on the Al site of Al3Sc"], "structures, in r²SCAN": {"crystal": {"primitive vectors, Å": [[4.0871, 0.0, 0.0], [0.0, 4.0871, 0.0], [0.0, 0.0, 4.0871]], "atoms, Å": ["Sc 0 0 0", "Al 0 2.0435 2.0435", "Al 2.0435 0 2.0435", "Al 2.0435 2.0435 0"], "supercell, in primitive vectors": [[3, 0, 3], [0, 3, 3], [-3, 0, 3]]}, "F between the sites": {"place in the crystal, Å": [1.184, 2.903, 2.903], "nearest atoms, from there": ["F 0 0 0", "Al -1.404 -0.95 -0.95", "Al 0.95 -0.95 1.404", "Al 0.95 1.404 -0.95", "Sc -1.266 1.266 1.266", "Al 2.915 -0.844 -0.844", "Al 0.844 -2.915 -0.844", "Al 0.844 -0.844 -2.915", "Sc 2.964 1.204 1.204", "Sc -1.204 -2.964 1.204", "Sc -1.204 1.204 -2.964", "Al -3.22 -0.869 1.181", "Al -1.181 -0.869 3.22", "Al 0.869 1.181 3.22", "Al 0.869 3.22 1.181", "Al -1.181 3.22 -0.869", "Al -3.22 1.181 -0.869", "Sc 2.914 1.189 -2.914", "Sc -1.189 -2.914 -2.914", "Sc 2.914 -2.914 1.189", "Al 2.955 3.26 -0.868", "Al 0.868 -2.955 3.26", "Al 0.868 3.26 -2.955", "Al 2.955 -0.868 3.26", "Al -3.26 -2.955 -0.868", "Al -3.26 -0.868 -2.955"]}, "F bound to a vacancy on the Sc site": {"place in the crystal, Å": [0.0, 0.0, 0.0], "nearest atoms, from there": ["F 0.929 0.929 0.929", "Al -1.982 -1.982 0.011", "Al 0.011 -1.982 -1.982", "Al -1.982 0.011 -1.982", "Al 0 2.026 -2.007", "Al 2.026 0 -2.007", "Al 0 -2.007 2.026", "Al 2.026 -2.007 0", "Al -2.007 0 2.026", "Al -2.007 2.026 0", "Al -0.149 2.056 2.056", "Al 2.056 -0.149 2.056", "Al 2.056 2.056 -0.149", "Sc 0.005 0.005 -4.091", "Sc 0.005 -4.091 0.005", "Sc -4.091 0.005 0.005", "Sc 4.149 -0.019 -0.019", "Sc -0.019 -0.019 4.149", "Sc -0.019 4.149 -0.019", "Al 4.054 2.014 2.014", "Al 2.014 2.014 4.054", "Al 2.014 4.054 2.014", "Al -4.071 -2.028 -2.028", "Al -2.028 -4.071 -2.028", "Al -2.028 -2.028 -4.071"]}, "F bound to a vacancy on the Al site": {"place in the crystal, Å": [0.0, 2.044, 2.044], "nearest atoms, from there": ["F 0.671 1.103 0", "Sc -0.003 2.021 2.002", "Sc -0.003 2.021 -2.002", "Al -2.026 -2.002 0", "Al 2.041 -2.003 0", "Al -2.051 -0.001 2.011", "Al -2.051 -0.001 -2.011", "Sc 0.007 -2.048 -2.056", "Sc 0.007 -2.048 2.056", "Al -2.124 2.088 0", "Al 2.111 -0.053 -2.142", "Al 2.111 -0.053 2.142", "Al 2.17 2.128 0", "Al -0.007 0 4.048", "Al -0.007 0 -4.048", "Al 0.004 -4.05 0", "Al 4.084 -0.003 0", "Al -4.129 0 0", "Al -0.025 4.136 0", "Al 2.03 4.076 2.021", "Al 2.03 4.076 -2.021", "Al -2.046 2.043 -4.075", "Al -2.046 2.043 4.075"]}}, "run_times": ["r²SCAN relaxation of the perfect crystal in our DFT code (4 atoms): 6 s on 8 vCPUs (AMD EPYC).", "r²SCAN relaxations from several starts, without symmetry, in our DFT code, 3 runs (64 to 65 atoms): 738 to 1,201 s each on 16 vCPUs (AMD EPYC).", "r²SCAN relaxation in our DFT code, 5 runs (216 to 217 atoms): 321 to 609 s each on 16 vCPUs (AMD EPYC).", "r²SCAN search for lower electronic states in our DFT code, 3 runs (64 to 65 atoms): 175 to 287 s each on 16 vCPUs (AMD EPYC).", "PBEsol stresses of the perfect crystal, for its volume, in our DFT code (4 atoms): 9 s on 8 vCPUs (AMD EPYC).", "PBEsol search for lower electronic states in our DFT code, 3 runs (64 to 65 atoms): 88 to 111 s each on 16 vCPUs (AMD EPYC).", "RPBE stresses of the perfect crystal, for its volume, in our DFT code (4 atoms): 8 s on 8 vCPUs (AMD EPYC).", "RPBE search for lower electronic states in our DFT code, 3 runs (64 to 65 atoms): 95 to 112 s each on 16 vCPUs (AMD EPYC).", "r²SCAN residual resistivity in our DFT code, 8 runs (64 to 217 atoms): 66 to 552 s each on 16 vCPUs (AMD EPYC).", "PBEsol residual resistivity in our DFT code, 3 runs (216 to 217 atoms): 279 to 446 s each on 16 vCPUs (AMD EPYC).", "RPBE residual resistivity in our DFT code, 3 runs (216 to 217 atoms): 297 to 620 s each on 16 vCPUs (AMD EPYC).", "LAK stresses of the perfect crystal, for its volume, in our DFT code (4 atoms): 9 s on 8 vCPUs (AMD EPYC).", "LAK residual resistivity in our DFT code, 2 runs (216 to 217 atoms): 438 to 534 s each on 16 vCPUs (AMD EPYC).", "r²SCAN single point on the perfect supercell in our DFT code, 2 runs (64 to 216 atoms): 6 to 13 s each on 16 vCPUs (AMD EPYC).", "PBEsol single point on the perfect supercell in our DFT code (216 atoms): 13 s on 16 vCPUs (AMD EPYC).", "RPBE single point on the perfect supercell in our DFT code (216 atoms): 12 s on 16 vCPUs (AMD EPYC).", "r²SCAN stresses of the perfect crystal, for its volume, in our DFT code (4 atoms): 10 s on 8 vCPUs (AMD EPYC).", "LAK residual resistivity in our DFT code, in which at least one calculation stopped for want of memory: 411 s on 16 vCPUs (AMD EPYC).", "LAK residual resistivity in our DFT code (216 atoms): 26 s on one H200."]}